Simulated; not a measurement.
{"formula": "Ca3SnH2", "space_group": "Cmcm", "property": "effective masses", "method": {"name": "r²SCAN without spin–orbit coupling or phonons, as the bare bands' conductivity masses, averaged over each edge's carriers at 300 K", "program": "The DFT code and BoltzTraP2 26.3.1", "known_error": "In our tests against HSE06 with spin–orbit coupling, r²SCAN's mean masses were 8% off for the electrons of 12 semiconductors and 13% off for the holes of nine, which were mostly too light."}, "notes": ["A carrier's mass is the harmonic mean over directions.", "The distance to the next band is the least at one k-point, among the states within 0.1 eV of the edge.", "Spin–orbit coupling on its heavy atoms can change the masses markedly."], "caution": "The crystal's structure or ground state is in some doubt; see the notes after the results.", "structure": {"cell": {"a": 8.852, "b": 11.364, "c": 5.233}, "sites": [["Ca", "4c", 0, 0.1094, 0.25], ["Ca", "8g", 0.2027, 0.3891, 0.25], ["Sn", "4c", 0, 0.6932, 0.25], ["H", "8e", 0.1516, 0, 0]], "relaxed_in": "r²SCAN", "starting_structure": "a measured one from the Crystallography Open Database"}, "values": {"electron_mass_mₑ": 0.31, "electron_masses_by_direction_mₑ": {"along c": 0.15, "along b": 0.64, "along a": 0.72}, "electron_density_of_states_mass_mₑ": 0.4, "effective_density_of_conduction_states_at_300_K_per_cm3": 6.3e+18, "conduction_bottom_at": "Γ", "distance_to_the_next_conduction_band_eV": 0.66, "hole_mass_mₑ": 0.52, "hole_masses_by_direction_mₑ": {"along a": 0.21, "along b": 1.8, "along c": 2.2}, "hole_density_of_states_mass_mₑ": 0.89, "effective_density_of_valence_states_at_300_K_per_cm3": 2.1e+19, "valence_top_at": "Γ", "distance_to_the_next_valence_band_eV": 0.13}, "ground_state": {"method": "r²SCAN", "program": "dft", "energy_above_hull_meV_per_atom": 0, "magnetic_order": "none"}, "notes_on_the_results": {"notes": ["The remaining notes are on the crystal's structure and ground state.", "In r²SCAN, a gap as narrow as this crystal's is often half the real one, or less."]}, "run_times": {"this_property": ["r²SCAN single point with band energies (12 atoms, 90 k-points, bands at 42 k-points): 16 s on 4 vCPUs (AMD EPYC).", "r²SCAN single point with band energies, 5 runs (12 atoms, 90 k-points): from 11 s (bands at 174 k-points) to 19 s (bands at 260 k-points) on 16 vCPUs (AMD EPYC), summing to 75 s.", "BoltzTraP2, band interpolation and Boltzmann transport (12 atoms, 4 bands, 695 irreducible k-points): 26 s on 4 vCPUs (AMD EPYC).", "Together these used 23 vCPU-minutes."]}}